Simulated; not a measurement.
{"formula": "SrSnB12", "space_group": "Fm-3m", "property": "effective masses", "method": {"name": "r²SCAN without spin–orbit coupling or phonons, as the bare bands' conductivity masses, averaged over each edge's carriers at 300 K", "program": "The DFT code and BoltzTraP2 26.3.1"}, "notes": ["The distance to the next band is the least at one k-point, among the states within 0.1 eV of the edge."], "caution": "Some of these results are doubtful; see the notes after them.", "structure": {"cell": {"a": 8.382}, "sites": [["Sr", "4a", 0, 0, 0], ["Sn", "4b", 0.5, 0.5, 0.5], ["B", "48g", 0.1015, 0.25, 0.25]], "relaxed_in": "r²SCAN", "starting_structure": "a calculated one from the Alexandria database"}, "values": {"electron_mass_mₑ": 0.3, "electron_density_of_states_mass_mₑ": 0.66, "effective_density_of_conduction_states_at_300_K_per_cm3": 1.3e+19, "conduction_bottom_at": "X", "distance_to_the_next_conduction_band_eV": 1.17, "hole_mass_mₑ": 0.33, "hole_density_of_states_mass_mₑ": 1.2, "effective_density_of_valence_states_at_300_K_per_cm3": 3.2e+19, "valence_top_at": "X", "distance_to_the_next_valence_band_eV": 1.16}, "ground_state": {"method": "r²SCAN", "program": "dft", "energy_above_hull_meV_per_atom": 102, "magnetic_order": "none"}, "notes_on_the_results": {"notes": ["The gap of these bands, 0.53 eV, is well under HSE06's with spin–orbit coupling, 0.91, so a light band's mass is probably too light.", "The remaining notes are on the crystal's structure and ground state.", "At its size, the gap in r²SCAN is typically 20 to 40% too narrow, by our tests, and can be under half the real one."], "on_the_method": {"known_error": "These bands' gap is far from HSE06's, which our tests don't cover, and a light band's mass can then be off by a factor of two or more."}}, "run_times": {"this_property": ["r²SCAN single point with band energies, 2 runs (14 atoms, 6×6×6 k-mesh): 6 s (bands at 20 k-points) and 9 s (bands at 70 k-points) on 4 vCPUs (AMD EPYC).", "r²SCAN single point with band energies, 4 runs (14 atoms, 6×6×6 k-mesh): from 5 s (bands at 124 k-points) to 10 s (bands at 320 k-points) on 16 vCPUs (AMD EPYC), summing to 27 s.", "BoltzTraP2, band interpolation and Boltzmann transport (14 atoms, 4 bands, 373 irreducible k-points): 11 s on 4 vCPUs (AMD EPYC).", "Together these used 8.9 vCPU-minutes."]}}